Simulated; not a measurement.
{"material": "amorphous Ta₂O₅", "defect": "Mo in place of Ta", "method": "These results are calculated by density functional theory, in the hybrid HSE06 unless a key names another functional. The film is modelled by 6 periodic cells, with no surface, which were chosen from 8 for a low energy and a wide gap. First the learned potential PET-MAD-S 1.6 quenched them from the melt at about 70 K/ps, with springs to keep hot anions from pairing. r²SCAN then aged each by keeping whichever of over 100 local disturbances lowered it, and r²SCAN+rVV10 relaxed it to zero stress. Plain r²SCAN then relaxed its atoms once more. Each site is a random Ta atom of a cell. The film only relaxes about the defect, and isn't melted or annealed with it, so an impurity that was there during growth may be bonded otherwise. Our plane-wave PAW DFT code relaxed each charge at fixed volume and spin, first in r²SCAN (500 eV) from distorted starts and from the neighbouring charges' structures, and then in HSE06 (450 eV) from the best of those, at Γ. Spin–orbit coupling and zero-point motion are left out. Charged cells have Kumagai and Oba's correction, and vertical levels that of Gake et al., both in our own code, with the film's dielectric constants from perturbation theory in r²SCAN, at Γ in one to three of its cells.", "known_error": "In our tests, mostly on vacancies, H and main-group guests in oxides and nitrides, a site's thermodynamic level in HSE06 moved by 0.05 eV in VASP at the same structures (root mean square), by 0.2 in a cell four times as large, and by 0.2 with 60% more starts, which moved a mean of six sites by 0.1. Most hardly moved, and a few by 1 eV or more. Those starts moved HSE06's vertical levels by 0.4 eV, and formation energies in both HSE06 and r²SCAN by 0.2, apart from two sites in Si₃N₄. Where we compared them, HSE06's gaps of such cells lay from about 1.5 eV under measured ones (SiO₂ and AlN) to about 1 over (Nb₂O₅), so whether a level near an edge is in a real film's gap isn't settled.", "check_against_measurements": "In HSE06, eleven vertical levels in amorphous oxides were 0.9 eV from measured absorption, photoemission and detrapping energies (root mean square), which misses our bar of 0.6, though an absorption also has the attraction that these leave out. The error in a change was 1.2 eV, against 2.1 for predicting none. HSE06's thermodynamic levels in two silicate glasses failed against redox potentials in melts: under 80% of pairs were in order, and changes were worse than predicting none. A melt compensates each charge and these cells don't, and the errors follow the defect's charge, by about 1 eV for each unit.", "definitions": "A level is the Fermi level at which two relaxed charges are equal in energy, whatever barrier lies between them. A vertical level keeps the atoms of its first charge, and has no attraction between electron and hole. Each method's edges are its own highest filled and lowest empty levels of the same cell with nothing added. They can be tail states, and they and the film's own traps can lie on the miscoordinated atoms that a fast quench leaves. U is the level at which a charge gains an electron less that at which it loses one. It is given only at sites where every carrier is on or beside the defect, and the spin on the Mo changes in both steps with no bond between anions made or broken, so its mean needn't be the difference of the mean levels. A carrier counts as spread if under about half of it lies in a sphere of 15 atoms' volume. So small a cell can't hold a shallow, hydrogen-like state. A state with no unpaired electron is spin-restricted. Each method has its own state of each charge, which is the lowest that it found, except that one with a spread carrier has to be 0.7 eV lower to count, and one with a carrier trapped elsewhere 0.5 eV. Charges that weren't tried can be lower, as the film itself can trap further carriers. A bond is any contact within 0.45 Å of the covalent radii's sum that no third atom bridges at over 80°. Formation energies have the Fermi level at the method's own valence edge, and exchange atoms with bcc Mo and bcc Ta. They leave out what the glass itself gained, where undoing the defect shows a gain. If the Mo held all the change, its formal valence would be the charge plus 5. An atom's spin or share is that in its Voronoi cell.", "charges_tried": ["+1", "0", "−1", "−2"], "site": "5 of 6", "place_angstrom": [6.48, 2.0, 10.72], "bonds_of_the_Ta_that_was_there_in_r2scan": "O at 1.86, O at 1.89, O at 1.93, O at 1.99, O at 2.02 Å", "the_host_cells_atoms_by_number_of_bonds_in_r2scan": {"O": {"2": 46, "3": 28, "4": 1}, "Ta": {"5": 4, "6": 22, "7": 4}}, "structure_before_relaxing_made_from_the_r2scan_host": {"lattice_angstrom": [[11.188, -0.169, 0.145], [-0.169, 11.082, -0.002], [0.145, -0.003, 11.201]], "positions_angstrom": {"O1": [6.1, 0.51, 3.44], "O2": [3.11, 2.19, 7.35], "O3": [4.38, 4.87, 0.02], "O4": [6.13, 5.09, 5.58], "O5": [0.82, 10.47, 2.0], "O6": [4.6, 9.61, 4.82], "O7": [9.09, 10.78, 1.97], "O8": [0.57, 0.98, 8.39], "O9": [0.73, 4.13, 7.54], "O10": [9.71, 7.68, 3.4], "O11": [3.5, 2.63, 1.59], "O12": [9.59, 8.35, 9.29], "O13": [4.01, 9.97, 1.25], "O14": [8.76, 10.92, 9.41], "O15": [4.6, 9.09, 10.07], "O16": [3.33, 5.51, 2.93], "O17": [3.1, 0.1, 9.02], "O18": [5.71, 1.5, 1.23], "O19": [4.59, 2.23, 10.13], "O20": [6.05, 4.83, 8.09], "O21": [6.39, 0.8, 9.21], "O22": [9.71, 0.14, 6.88], "O23": [9.81, 6.3, 5.38], "O24": [10.11, 3.0, 6.06], "O25": [3.86, 6.84, 5.2], "O26": [0.37, 4.98, 4.87], "O27": [10.15, 3.55, 3.37], "O28": [6.95, 10.17, 12.5], "O29": [2.79, 3.98, 9.33], "O30": [-0.03, 6.55, 7.56], "O31": [8.14, 2.35, 8.05], "O32": [9.14, 8.61, 0.85], "O33": [0.93, 9.66, 8.52], "O34": [7.57, 3.11, 5.21], "O35": [7.09, 9.66, 7.77], "O36": [0.01, 6.6, 10.35], "O37": [0.49, 1.55, 3.14], "O38": [0.89, 6.17, 2.88], "O39": [8.79, 1.08, 3.94], "O40": [1.52, 7.44, 5.15], "O41": [5.89, 5.18, 2.36], "O42": [2.36, 9.25, 3.44], "O43": [8.45, 7.59, 7.0], "O44": [1.82, 1.86, 10.88], "O45": [2.09, 7.64, 9.39], "O46": [1.74, 10.23, 5.74], "O47": [2.69, 7.3, 1.06], "O48": [7.92, 6.28, 9.79], "O49": [4.79, 10.83, 7.16], "O50": [7.19, 0.45, 6.14], "O51": [6.9, 3.79, 10.48], "O52": [0.43, 8.21, 1.3], "O53": [1.65, 4.66, 0.56], "O54": [2.71, 4.32, 5.5], "O55": [5.72, 6.98, 11.16], "O56": [10.16, 5.57, 1.59], "O57": [7.99, 1.14, 0.3], "O58": [3.09, 0.8, 3.71], "O59": [7.5, 2.82, 2.52], "O60": [0.53, 1.07, 5.44], "O61": [8.24, 5.35, 3.58], "O62": [7.25, 9.03, 10.39], "O63": [5.06, 3.07, 3.88], "O64": [3.33, 8.65, 7.23], "O65": [7.87, 9.23, 5.02], "O66": [10.68, -0.37, -0.19], "O67": [5.18, 7.85, 2.11], "O68": [5.91, 7.12, 8.54], "O69": [3.61, 5.64, 7.52], "O70": [5.64, 2.48, 7.24], "O71": [10.62, 9.77, 4.23], "O72": [2.04, 9.85, 10.88], "O73": [10.64, 8.9, 6.71], "O74": [8.71, 4.79, 7.34], "O75": [5.92, 7.94, 6.22], "Ta76": [8.67, 10.23, 11.2], "Ta77": [4.54, 1.67, 2.87], "Ta78": [6.83, 4.14, 3.71], "Ta79": [2.9, 3.38, -0.1], "Ta80": [3.0, 8.69, 5.35], "Ta81": [2.57, 3.99, 7.44], "Ta82": [1.21, 0.3, 10.06], "Ta83": [7.77, 7.99, 8.67], "Ta84": [10.18, 5.46, 3.55], "Ta85": [0.65, 6.26, 0.85], "Ta86": [8.11, 0.46, 7.83], "Ta87": [3.06, 9.19, 9.05], "Ta88": [5.53, 8.94, 0.55], "Ta89": [11.35, 10.69, 7.07], "Ta90": [5.21, 6.3, 6.72], "Ta91": [6.24, 5.57, 9.9], "Ta92": [4.51, 6.12, 1.58], "Ta93": [7.18, 3.6, 6.96], "Ta94": [10.26, 9.18, 2.29], "Ta95": [4.57, 1.22, 8.19], "Ta96": [10.3, 2.02, 4.45], "Ta97": [7.61, 0.88, 2.38], "Ta98": [10.47, 4.8, 6.7], "Ta99": [0.14, 7.77, 8.89], "Ta100": [9.44, 8.26, 5.37], "Ta101": [1.36, 0.01, 3.9], "Ta102": [2.2, 5.79, 4.43], "Ta103": [6.16, 9.85, 5.91], "Ta104": [2.3, 9.15, 1.49], "Mo105": [6.48, 2.0, 10.72]}}, "gap_in_hse06_ev": 4.89, "gap_in_r2scan_ev": 3.77, "levels": [{"charges": "+1/0", "above_valence_edge_in_hse06_ev": 2.24, "below_conduction_edge_in_hse06_ev": 2.64, "above_valence_edge_in_r2scan_ev": 1.72}, {"charges": "0/−1", "above_valence_edge_in_hse06_ev": 3.26, "below_conduction_edge_in_hse06_ev": 1.63, "above_valence_edge_in_r2scan_ev": 2.61}, {"charges": "−1/−2", "above_valence_edge_in_hse06_ev": 4.4, "below_conduction_edge_in_hse06_ev": 0.49, "above_valence_edge_in_r2scan_ev": 3.6}], "vertical_levels": [{"from_charge": "+1", "to_charge": "0", "above_valence_edge_in_hse06_ev": 3.49, "below_conduction_edge_in_hse06_ev": 1.4}, {"from_charge": "0", "to_charge": "+1", "above_valence_edge_in_hse06_ev": 1.08, "below_conduction_edge_in_hse06_ev": 3.8}, {"from_charge": "0", "to_charge": "−1", "above_valence_edge_in_hse06_ev": 4.5, "below_conduction_edge_in_hse06_ev": 0.39}, {"from_charge": "−1", "to_charge": "0", "above_valence_edge_in_hse06_ev": 2.05, "below_conduction_edge_in_hse06_ev": 2.84}, {"from_charge": "−2", "to_charge": "−1", "above_valence_edge_in_hse06_ev": 3.11, "below_conduction_edge_in_hse06_ev": 1.78}], "u_by_charge_in_hse06_ev": {"0": 1.01, "−1": 1.14}, "states_in_hse06": [{"charge": "+1", "unpaired_electrons": 0, "lowest_of_the_charges_tried_at_fermi_levels": "below 2.24 eV", "formation_energy_in_r2scan_ev": 1.88, "correction_included_in_hse06_ev": 0.04, "bonds_of_the_added_Mo": "O at 1.75, O at 1.79, O at 1.82, O at 1.89, O at 2.00 Å", "unpaired_electrons_tried_in_either_method": [0], "starts": {"HSE06": 1, "r²SCAN": 6}, "largest_force_ev_per_angstrom": 0.011}, {"charge": "0", "unpaired_electrons": 1, "carriers": "on or beside the defect", "lowest_of_the_charges_tried_at_fermi_levels": "above 2.24 eV and below 3.26 eV", "formation_energy_in_r2scan_ev": 3.59, "bonds_of_the_added_Mo": "O at 1.75, O at 1.88, O at 1.92, O at 1.97, O at 2.04 Å", "atoms_with_most_spin": [{"atom": "Mo105", "spin": 0.82}], "unpaired_electrons_tried_in_either_method": [1], "starts": {"HSE06": 1, "r²SCAN": 8}, "largest_force_ev_per_angstrom": 0.03}, {"charge": "−1", "unpaired_electrons": 2, "carriers": "on or beside the defect", "lowest_of_the_charges_tried_at_fermi_levels": "above 3.26 eV and below 4.40 eV", "formation_energy_in_r2scan_ev": 6.2, "correction_included_in_hse06_ev": 0.08, "bonds_of_the_added_Mo": "O at 1.88, O at 1.89, O at 1.92, O at 2.10, O at 2.13 Å", "atoms_with_most_spin": [{"atom": "Mo105", "spin": 1.59}], "unpaired_electrons_tried_in_either_method": [0, 2], "starts": {"HSE06": 1, "r²SCAN": 10}, "largest_force_ev_per_angstrom": 0.009, "relaxed_positions_of_atoms_that_moved_over_0.15_angstrom": {"O19": [4.54, 2.32, 10.01], "O29": [2.67, 4.07, 9.35]}}, {"charge": "−2", "unpaired_electrons": 3, "carriers": "on or beside the defect", "lowest_of_the_charges_tried_at_fermi_levels": "above 4.40 eV", "formation_energy_in_r2scan_ev": 9.8, "correction_included_in_hse06_ev": 0.26, "bonds_of_the_added_Mo": "O at 1.97, O at 2.01, O at 2.05, O at 2.12, O at 2.13 Å", "atoms_with_most_spin": [{"atom": "Mo105", "spin": 2.31}], "other_minima": [{"uncorrected_energy_over_this_in_hse06_ev": 0.36, "unpaired_electrons": 1, "carriers": "some trapped elsewhere in the film"}], "unpaired_electrons_tried_in_either_method": [1, 3], "starts": {"HSE06": 2, "r²SCAN": 10}, "largest_force_ev_per_angstrom": 0.026, "relaxed_positions_of_atoms_that_moved_over_0.15_angstrom": {"O1": [6.11, 0.44, 3.62], "O18": [5.74, 1.27, 1.4], "O21": [6.34, 0.87, 9.07], "O22": [9.7, 0.07, 7.03], "O28": [6.96, 10.03, 12.59], "O51": [6.84, 3.8, 10.26], "O57": [8.02, 1.06, 0.5]}}]}